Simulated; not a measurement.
{"formula": "Sr5Ag2F12", "space_group": "C2/m", "property": "orbital make-up of the electronic states", "method": {"name": "r²SCAN, with Löwdin's projections of the states", "program": "our DFT code", "known_error": "In our tests on 61 crystals, our DFT code and VASP agreed within 0.05 eV on a centre and 1 point on a share nine times in ten, but another choice of orbitals often changes a share by 10 to 60% of itself, and typically moves a centre by 0.1 eV, or by 0.3 for an early metal's d and 0.7 for a metal's p."}, "notes": ["Our DFT code projects the states on free atoms' orbitals, made orthogonal by Löwdin's method, and our own script averages over energy, so counts and shares are approximate.", "A shell's centre is the mean energy of the middle 80% of its filled states, over all its element's atoms, and its marks are the means around their 10% and 90% points. Its count includes its share of the bonds, so a formally empty shell has one too.", "What a shell has below the lowest energy that is counted, as in the 2s bands of N, O and F, is left out, so its count can be short.", "Energies are from the valence-band top, and states are counted down to −12 eV. A shell may have gaps between its marks, so its centre is a mean and needn't be a level. Weight in a distant band can pull a mark far out, and the centre too.", "The shares of the highest filled and the lowest empty state are means over any states that are degenerate with them. Those within 0.3 eV can differ, since a flatter band nearby can outweigh that state.", "The empty d shell of Sr is projected on for the shares, and not for the counts.", "The d shell of Sr is wide enough to take in part of the neighbours' states, so its weight in the filled states can be too high.", "The remaining notes are on the crystal's structure and ground state.", "r²SCAN puts Cu's and Ag's filled d levels too high, so such a compound's gap is typically 1 to 2 eV too narrow, and can close."], "caution": "Some of these results are doubtful; see the notes after them.", "values": {"filled_shells": {"Ag 4d": {"electrons_per_atom": 9.9, "centre_eV": -1.02, "lower_mark_eV": -3.3, "upper_mark_eV": -0.1}, "F 2p": {"electrons_per_atom": 5.8, "centre_eV": -3.43, "lower_mark_eV": -4.2, "upper_mark_eV": -2.3}}, "shares_within_0.3_eV_of_the_valence_band_top_percent": {"Ag 4d": 75, "F 2p": 23, "Sr 4d": 1, "the rest": 1}, "shares_within_0.3_eV_of_the_conduction_band_bottom_percent": {"F 2p": 10, "Sr 4d": 4, "Ag 4d": 2, "the rest": 85}, "shares_of_the_highest_filled_state_percent": {"Ag 4d": 81, "F 2p": 18, "the rest": 1}, "shares_of_the_lowest_empty_state_percent": {"F 2p": 7, "Sr 4d": 3, "Ag 4d": 2, "the rest": 88}}, "structure": {"cell": {"a": 13.628, "b": 6.049, "c": 8.15, "beta": 107.98}, "sites": [["Ag", "4g", 0, 0.2253, 0], ["Sr", "2c", 0, 0, 0.5], ["Sr", "4i", 0.309, 0, 0.652], ["Sr", "4i", 0.3213, 0, 0.159], ["F", "4i", 0.0568, 0, 0.8018], ["F", "4i", 0.4943, 0, 0.7629], ["F", "8j", 0.1566, 0.2507, 0.5638], ["F", "8j", 0.183, 0.2694, 0.1023]], "relaxed_in": "r²SCAN", "starting_structure": "a calculated one from the Alexandria database"}, "ground_state": {"method": "r²SCAN", "program": "our DFT code", "energy_above_hull_meV_per_atom": 105, "magnetic_order": "none"}, "notes_on_the_results": {"notes": ["The rest of the states lies in shells that aren't named, such as most elements' outer s, or in no orbital, as between the atoms. At the conduction-band bottom it is so large that the named shells are a poor description. Most metals' empty p shells aren't projected on, so their neighbours' counts and shares take in part of that weight."]}, "run_times": {"this_property": ["Our DFT code, r²SCAN single point with density of states, 2 runs (19 atoms, 100 k-points, 700-point k-mesh for the density of states): 39 to 44 s each on 16 vCPUs (AMD EPYC).", "Of these, the runs added for the analysis of the shells (methods run: r²SCAN) used 10 vCPU-minutes.", "Of these, the runs added for the analysis of the band edges (methods run: r²SCAN) used 12 vCPU-minutes.", "A calculation may also rest on runs that weren't added for it."]}}